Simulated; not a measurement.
{"formula": "BaBe(PO4)F", "space_group": "Cc", "property": "lattice thermal conductivity", "of": {"temperature_K": 300}, "method": {"name": "the phonons' Boltzmann equation with three-phonon, four-phonon and isotope scattering, and wave-like tunnelling between branches, on forces from r²SCAN", "program": "The DFT code, phono3py 4.13 and FourPhonon 1.3, with our own scripts for the force constants", "known_error": "In our test of r²SCAN near 300 K on 44 crystals that are bonded in three dimensions, it lay typically 13% above single crystals' measured values and 50% above polycrystals', and one in ten was off by a factor of 2."}, "notes": ["The conductivity is a mean over directions, for the perfect lattice as it is at 0 K, whether or not that survives to this temperature.", "The force constants were fitted to the forces in 142 randomly displaced supercells, with Born charges found by perturbation theory with r²SCAN.", "The strongest bonds set the cubic forces' share, which says little of a loosely held atom.", "The carriers' medians are weighted by the heat that each mode carries, and that of the free path needn't be the product of the other two. These medians follow whichever modes still carry the heat, so more scattering can raise them.", "Branches are counted from the lowest at each wavevector.", "The phonons' mesh has 490 wavevectors, and a listed mode's share of the heat is that of all its equivalent wavevectors together. The modes nearest Γ also stand for the longer waves that the mesh misses, so their shares, and those of the lowest frequencies, depend on the mesh.", "Tunnelling between branches is in the conductivity, and is left out of the shares of the heat and of the medians.", "An element's sites are numbered in the order in which the structure lists them.", "Wavevectors q are in the reciprocal axes of the conventional cell.", "The remaining notes are on the crystal's structure and ground state.", "The gap in r²SCAN is typically 20 to 30% too narrow, by our tests."], "structure": {"cell": {"a": 6.888, "b": 6.891, "c": 9.053, "beta": 111.98}, "sites": [["Ba", "4a", 0, 0.1255, 0], ["Be", "4a", 0.0933, 0.3831, 0.6643], ["P", "4a", 0.4303, 0.1362, 0.8349], ["O", "4a", 0.0075, 0.4354, 0.8029], ["O", "4a", 0.0871, 0.2067, 0.3406], ["O", "4a", 0.2148, 0.1767, 0.7023], ["O", "4a", 0.3985, 0.1256, 0.9951], ["F", "4a", 0.2468, 0.4558, 0.153]], "relaxed_in": "r²SCAN", "starting_structure": "a measured one from the Crystallography Open Database"}, "values": {"conductivity_W_per_m_K": 2.0, "conductivity_by_axis_W_per_m_K": {"a": 1.8, "b": 1.7, "c": 2.6}, "principal_conductivities_W_per_m_K": [1.7, 1.8, 2.7], "isotopically_pure_conductivity_W_per_m_K": 2.0, "conductivity_in_100_nm_grains_W_per_m_K": 1.7, "conductivity_by_axis_within_one_100_nm_grain_W_per_m_K": {"a": 1.5, "b": 1.4, "c": 2.2}, "frequency_below_which_heat_is_carried_in_100_nm_grains_cm-1": {"50%": 77, "90%": 492}, "percent_of_heat_by_the_lowest_three_branches_in_100_nm_grains": 50, "lattice_thermal_diffusivity_mm2_per_s": 0.93, "isochoric_heat_capacity_MJ_per_m3_K": 2.18, "heat_carriers": {"median_free_path_nm": 8.6, "median_speed_km_per_s": 2.2, "median_lifetime_ps": 4.4, "percent_of_heat_capacity_that_carries_half_the_heat": 1.4}, "frequency_below_which_heat_is_carried_cm-1": {"50%": 58, "90%": 475}, "percent_of_heat_by_frequency_cm-1": {"0 to 100": 64, "100 to 200": 10, "200 to 300": 5, "300 to 400": 9, "400 to 500": 5, "500 to 600": 6, "over 600": 2}, "percent_of_heat_by_branch": {"1": 18, "2": 21, "3": 19, "4": 2, "5": 3, "6": 2, "7 to 48": 36}, "modes_that_carry_the_most_heat": [{"branch": 3, "at": "q = (1/7, 0, 0)", "equivalent_wavevectors": 2, "frequency_cm-1": 40, "speed_km_per_s": 5.2, "lifetime_ps": 14, "percent_of_heat": 3.1}, {"branch": 3, "at": "q = (0, 1/7, 0)", "equivalent_wavevectors": 2, "frequency_cm-1": 32, "speed_km_per_s": 4.3, "lifetime_ps": 18, "percent_of_heat": 2.8}, {"branch": 3, "at": "q = (0, 0, 1/5)", "equivalent_wavevectors": 2, "frequency_cm-1": 48, "speed_km_per_s": 5.2, "lifetime_ps": 11, "percent_of_heat": 2.7}, {"branch": 2, "at": "q = (1/7, 0, 0)", "equivalent_wavevectors": 2, "frequency_cm-1": 24, "speed_km_per_s": 3.3, "lifetime_ps": 22, "percent_of_heat": 2.0}, {"branch": 3, "at": "q = (1/7, 0, −1/5)", "equivalent_wavevectors": 2, "frequency_cm-1": 46, "speed_km_per_s": 4.8, "lifetime_ps": 9.5, "percent_of_heat": 2.0}, {"branch": 2, "at": "q = (0, 1/7, 0)", "equivalent_wavevectors": 2, "frequency_cm-1": 22, "speed_km_per_s": 3.1, "lifetime_ps": 25, "percent_of_heat": 2.0}, {"branch": 2, "at": "q = (0, 1/7, 1/5)", "equivalent_wavevectors": 4, "frequency_cm-1": 32, "speed_km_per_s": 2.9, "lifetime_ps": 14, "percent_of_heat": 1.8}, {"branch": 2, "at": "q = (0, 0, 1/5)", "equivalent_wavevectors": 2, "frequency_cm-1": 27, "speed_km_per_s": 3.2, "lifetime_ps": 18, "percent_of_heat": 1.7}], "heat_capacity_weighted_anharmonic_linewidth_percent_of_frequency": 2.2, "cubic_forces_at_classical_thermal_displacements_percent_of_harmonic": 14, "four_phonon_percent_of_heat_carrying_phonons_scattering": 9, "tunnelling_percent_of_conductivity": 12}, "ground_state": {"method": "r²SCAN", "program": "dft", "energy_above_hull_meV_per_atom": 0, "magnetic_order": "none"}, "notes_on_the_results": {"notes": ["The direction of the lowest principal value lies along b.", "The conductivity would be 10% higher without four-phonon scattering, and unchanged in the relaxation-time approximation.", "Our own correction for the longest sound waves, which phono3py's mesh samples poorly, gives 13% of the conductivity.", "The grains' walls are taken to scatter every phonon. The conductivity in grains includes 0.25 W/(m K) of tunnelling, which was calculated again with the walls' scattering added to the modes' widths. The values by axis within one grain include tunnelling.", "Tunnelling isn't calculated again for the mean values without four-phonon scattering and with one isotope of each element, but is held at 0.25 W/(m K).", "By the fitted force constants, the lowest optical mode at Γ is 72 cm⁻¹, with 40% of its kinetic energy on Ba, 39% on O (17% on O3 and 15% on O1) and 11% on P; and the lowest mode of the waves that double the cell, at q = (0, 0, 1/2), is 52 cm⁻¹, moving the atoms mostly along a, with 56% of its kinetic energy on Ba, 25% on O and 10% on P. A mode can be low because its atoms are heavy, so these shares needn't show which atom is held most loosely.", "A separate calculation of its harmonic spectrum, by frozen waves, found no imaginary mode at its own wavevectors.", "The remaining notes are on the crystal's structure and ground state.", "The crystal's relaxation began in space group P1 with 16 atoms in the primitive cell, and ended within 0.03 Å of the higher symmetry of space group Cc."]}, "run_times": {"this_property": ["Drawing of randomly displaced supercells: 3 s on 4 vCPUs (Intel Xeon).", "r²SCAN single point, 40 runs: from 15 s to 22 s (both of those: 48 atoms, 2×2×2 k-mesh) on 4 vCPUs (AMD EPYC), summing to 12 min.", "r²SCAN single point, 106 runs: from 6 s (64 atoms, 2×2×2 k-mesh) to 16 s (80 atoms, 2×2×2 k-mesh) on 16 vCPUs (AMD EPYC), summing to 18 min.", "r²SCAN DFPT permittivity and Born charges with their ground state (16 atoms, 48 k-points, further k-points of its own for the field's response): 16 s on 16 vCPUs (AMD EPYC).", "phono3py and FourPhonon, phonon Boltzmann transport with three-phonon scattering and randomly sampled four-phonon processes, after a fit of force constants to given forces (16 atoms, 490 three-phonon q-points): 11 min on 16 vCPUs (AMD EPYC).", "Together these used 8.6 vCPU-hours."]}}